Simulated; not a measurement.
{"formula": "C4H4B2N20", "space_group": "P-1", "property": "effective masses", "method": {"name": "r²SCAN+rVV10 without spin–orbit coupling or phonons, as the bare bands' conductivity masses, averaged over each edge's carriers at 300 K", "program": "The DFT code and BoltzTraP2 26.3.1"}, "notes": ["A carrier's mass is the harmonic mean over directions.", "The distance to the next band is the least at one k-point, among the states within 0.1 eV of the edge.", "A density-of-states mass gives the effective density of states at 300 K, and can lie under the conductivity mass where a band isn't parabolic.", "Values are capped at 50 mₑ. A heavier mass is only rough, and the interpolation's noise can make it far too light.", "Coordinates of k are in the reciprocal axes of the conventional cell.", "The remaining notes are on the crystal's structure and ground state.", "In a crystal of molecules, the gap in r²SCAN+rVV10 was typically 35 to 45% narrower than by G₀W₀ in our tests."], "values": {"electron_mass_mₑ": 7.0, "electron_masses_by_direction_mₑ": {"along b": 3.4, "at 5° from a": 8.1, "at 2° from the normal to the ab plane": "over 50"}, "electron_density_of_states_mass_mₑ": 7.4, "effective_density_of_conduction_states_at_300_K_per_cm3": 5.1e+20, "conduction_bottom_at": "Γ", "distance_to_the_next_conduction_band_eV": 1.48, "hole_mass_mₑ": 19, "hole_masses_by_direction_mₑ": {"at 10° from [11−1]": 11, "at 8° from [101]": 24, "at 20° from [1−10]": 49}, "hole_density_of_states_mass_mₑ": 13, "effective_density_of_valence_states_at_300_K_per_cm3": 1.2e+21, "valence_top_at": "zone-boundary point k = (0.5, 0, 0.5)", "distance_to_the_next_valence_band_eV": 0.03}, "structure": {"cell": {"a": 6.69, "b": 7.056, "c": 8.08, "alpha": 65.34, "beta": 84.32, "gamma": 85.09}, "sites": [["C", "2i", 0.008, 0.4553, 0.1778], ["C", "2i", 0.1463, 0.417, 0.9193], ["H", "2i", 0.0165, 0.419, 0.3208], ["H", "2i", 0.2643, 0.3485, 0.8574], ["B", "2i", 0.3274, 0.2187, 0.2202], ["N", "2i", 0.1249, 0.7374, 0.3666], ["N", "2i", 0.1522, 0.3739, 0.0965], ["N", "2i", 0.1712, 0.8898, 0.3641], ["N", "2i", 0.1911, 0.8963, 0.9055], ["N", "2i", 0.2171, 0.045, 0.3774], ["N", "2i", 0.3611, 0.8711, 0.9027], ["N", "2i", 0.3871, 0.2986, 0.5986], ["N", "2i", 0.4058, 0.3166, 0.4518], ["N", "2i", 0.4368, 0.3453, 0.2926], ["N", "2i", 0.4582, 0.1509, 0.0902]], "relaxed_in": "r²SCAN+rVV10", "starting_structure": "a measured one from the Crystallography Open Database"}, "ground_state": {"method": "r²SCAN+rVV10", "program": "dft", "energy_above_hull_meV_per_atom": 525, "magnetic_order": "none"}, "notes_on_the_results": {"notes": ["Electrons, whose edge lies at Γ: 3.37 mₑ along b, 8.07 at 5° from a and 140 at 2° from the normal to the ab plane, with a harmonic mean of 7.01. Their density-of-states mass, with all bands and valleys, is 7.43 mₑ. At the edge's own wavevector, the next band lies 1.67 eV higher. Among the states within 0.1 eV of the edge, that vertical distance falls to about 1.48 eV.", "The remaining notes are on the crystal's structure and ground state.", "Its volume ends 5% smaller than in the measured structure from which it began. The calculation leaves out thermal and zero-point expansion."], "on_the_method": {"known_error": "We have no test on crystals of molecules or on bands as narrow as its electrons' and holes', whose masses depend strongly on the functional, and whose real carriers often hop as small polarons."}}, "run_times": {"this_property": ["r²SCAN+rVV10 single point with band energies, 4 runs (30 atoms, 36 k-points): from 14 s (bands at 320 k-points) to 17 s (bands at 92 k-points) on 16 vCPUs, summing to 62 s.", "BoltzTraP2, band interpolation and Boltzmann transport (30 atoms, 7 bands, 358 irreducible k-points): 4 s on 4 vCPUs (AMD EPYC).", "Together these used 17 vCPU-minutes."]}}